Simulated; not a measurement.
{"formula": "CH5ClNO3PZn", "space_group": "P2_1/c", "property": "phonon spectrum", "method": {"name": "harmonic phonons by finite displacements in r²SCAN+rVV10", "program": "The DFT code for the forces and phonopy 4.13 for the interpolation, with our own scripts for the force constants and sums", "known_error": "In our tests of r²SCAN on insulators without moments, the highest optical frequency at Γ, without any longitudinal shift, was typically 1.3% from the measured one (91 crystals) and the entropy at 298 K 1.2% (62), with nine in ten within about 6 and 4%, but one soft polar mode was 30% too low."}, "notes": ["The force constants are from frozen waves at 8 distinct wavevectors, on a superlattice that is at least 9 Å across.", "The LO–TO splitting is from Born charges and ε∞ found by perturbation theory with r²SCAN.", "The optical frequencies at Γ are without the shift of the longitudinal modes.", "The sums over the modes are given whether or not the crystal survives to each temperature, and leave out anharmonicity and thermal expansion.", "An instability between the calculated wavevectors could be missed, as could a weak one to a uniform strain.", "The Debye temperature is that of a Debye spectrum with the same mean frequency, and can lie far from the usual one, which rests on the sound waves.", "The dispersion's lines are in the reciprocal axes of the conventional cell, and run from Γ up to the wave that doubles the primitive cell. A point with * is interpolated, which is least sure for the lowest branches, and can make a real mode imaginary. At ζ = 0 the longitudinal modes have their shift for that direction. On a superlattice under 10 Å across, a low mode with * can be off by half or more, as one was in our test of HfVGe. Only the lowest and the highest modes are listed, and … stands for the rest.", "Wavevectors q are in the reciprocal axes of the conventional cell.", "The remaining notes are on the crystal's structure and ground state.", "The gap in r²SCAN+rVV10 is typically 20 to 30% too narrow, by our tests."], "caution": "Some of these results are doubtful; see the notes after them.", "values": {"has_imaginary_modes": false, "highest_frequency_cm-1": 3395, "optical_frequencies_at_gamma_cm-1": [31, 39, 42, 54, 62, 65, 66, 69, 83, 88, 88, 94, 100, 107, 109, 109, 111, 112, 118, 123, 123, 128, 134, 138, 147, 159, 163, 164, 168, 172, 174, 181, 196, 196, 197, 200, 204, 236, 237, 259, 266, 268, 273, 275, 278, 279, 284, 285, 285, 295, 303, 310, 311, 330, 330, 346, 350, 381, 381, 385, 386, 449, 450, 459, 460, 488, 490, 492, 495, 531, 533, 534, 536, 546, 546, 548, 561, 734, 740, 742, 743, 798, 798, 799, 800, 1003, 1008, 1008, 1011, 1017, 1020, 1023, 1024, 1051, 1051, 1052, 1052, 1069, 1072, 1074, 1075, 1081, 1087, 1113, 1114, 1117, 1123, 1136, 1140, 1327, 1327, 1333, 1333, 1356, 1356, 1357, 1358, 1434, 1434, 1440, 1441, 1504, 1504, 1514, 1514, 1614, 1619, 1622, 1624, 1662, 1663, 1669, 1670, 3062, 3062, 3062, 3063, 3109, 3112, 3113, 3116, 3132, 3132, 3135, 3135, 3281, 3282, 3283, 3294, 3382, 3383, 3386, 3387], "highest_longitudinal_frequency_at_gamma_cm-1": 3395, "frequencies_at_zone_boundary_cm-1": {"q = (0, 1/2, 0)": [20, 20, 22, 22, 46, 46, 51, 51, 66, 66, 74, 74, 86, 86, 95, 95, 108, 108, 111, 111, 115, 115, 129, 129, 131, 131, 143, 143, 161, 161, 166, 166, 176, 176, 194, 194, 197, 197, 203, 203, 237, 237, 266, 266, 272, 272, 275, 275, 285, 285, 288, 288, 305, 305, 311, 311, 330, 330, 350, 350, 381, 381, 386, 386, 449, 449, 459, 459, 489, 489, 494, 494, 532, 532, 535, 535, 546, 546, 561, 561, 741, 741, 743, 743, 798, 798, 800, 800, 1008, 1008, 1011, 1011, 1020, 1020, 1024, 1024, 1051, 1051, 1051, 1051, 1070, 1070, 1077, 1077, 1085, 1085, 1115, 1115, 1123, 1123, 1140, 1140, 1327, 1327, 1333, 1333, 1356, 1356, 1358, 1358, 1434, 1434, 1442, 1442, 1504, 1504, 1516, 1516, 1616, 1616, 1624, 1624, 1662, 1662, 1669, 1669, 3062, 3062, 3062, 3062, 3112, 3112, 3116, 3116, 3132, 3132, 3134, 3134, 3282, 3282, 3294, 3294, 3382, 3382, 3387, 3387], "q = (0, 0, 1/2)": [39, 39, 51, 51, 56, 56, 63, 63, 68, 68, 80, 80, 85, 85, 92, 92, 102, 102, 114, 114, 117, 117, 122, 122, 134, 134, 138, 138, 163, 163, 167, 167, 179, 179, 181, 181, 197, 197, 202, 202, 243, 243, 247, 247, 270, 270, 274, 274, 282, 282, 293, 293, 299, 299, 315, 315, 340, 340, 345, 345, 386, 386, 387, 387, 455, 455, 458, 458, 490, 490, 492, 492, 531, 531, 534, 534, 548, 548, 551, 551, 737, 737, 740, 740, 800, 800, 800, 800, 1005, 1005, 1009, 1009, 1019, 1019, 1020, 1020, 1051, 1051, 1052, 1052, 1071, 1071, 1076, 1076, 1107, 1107, 1114, 1114, 1128, 1128, 1137, 1137, 1327, 1327, 1334, 1334, 1356, 1356, 1358, 1358, 1433, 1433, 1440, 1440, 1505, 1505, 1517, 1517, 1615, 1615, 1621, 1621, 1662, 1662, 1670, 1670, 3062, 3062, 3063, 3063, 3110, 3110, 3114, 3114, 3132, 3132, 3135, 3135, 3282, 3282, 3286, 3286, 3382, 3382, 3389, 3389], "q = (0, 1/2, 1/2)": [46, 46, 49, 49, 56, 56, 58, 58, 69, 69, 81, 81, 82, 82, 91, 91, 105, 105, 112, 112, 119, 119, 121, 121, 134, 134, 138, 138, 164, 164, 166, 166, 179, 179, 180, 180, 199, 199, 202, 202, 244, 244, 246, 246, 271, 271, 272, 272, 285, 285, 292, 292, 299, 299, 315, 315, 341, 341, 345, 345, 386, 386, 387, 387, 456, 456, 456, 456, 490, 490, 492, 492, 531, 531, 533, 533, 550, 550, 550, 550, 738, 738, 739, 739, 799, 799, 800, 800, 1005, 1005, 1009, 1009, 1019, 1019, 1020, 1020, 1051, 1051, 1052, 1052, 1071, 1071, 1076, 1076, 1108, 1108, 1114, 1114, 1128, 1128, 1136, 1136, 1327, 1327, 1334, 1334, 1356, 1356, 1358, 1358, 1433, 1433, 1440, 1440, 1505, 1505, 1517, 1517, 1616, 1616, 1620, 1620, 1662, 1662, 1670, 1670, 3062, 3062, 3063, 3063, 3110, 3110, 3114, 3114, 3132, 3132, 3135, 3135, 3284, 3284, 3285, 3285, 3383, 3383, 3389, 3389], "q = (1/2, 0, 0)": [53, 57, 62, 70, 70, 74, 75, 81, 84, 91, 92, 92, 94, 94, 101, 110, 112, 114, 116, 121, 121, 126, 129, 130, 132, 133, 135, 140, 145, 149, 153, 153, 167, 171, 172, 178, 195, 197, 200, 202, 242, 245, 257, 261, 263, 271, 276, 276, 278, 278, 279, 283, 292, 297, 307, 310, 337, 339, 345, 345, 376, 376, 378, 380, 442, 443, 449, 450, 487, 488, 493, 494, 538, 540, 544, 544, 548, 551, 553, 553, 736, 738, 739, 739, 804, 805, 807, 809, 1000, 1000, 1008, 1009, 1019, 1021, 1022, 1022, 1044, 1044, 1045, 1046, 1073, 1074, 1076, 1078, 1093, 1093, 1094, 1095, 1148, 1149, 1165, 1170, 1326, 1329, 1330, 1334, 1357, 1358, 1361, 1361, 1432, 1433, 1440, 1440, 1508, 1509, 1520, 1521, 1613, 1614, 1615, 1617, 1657, 1660, 1666, 1668, 3064, 3064, 3064, 3064, 3118, 3118, 3120, 3123, 3132, 3132, 3134, 3134, 3279, 3281, 3283, 3283, 3383, 3384, 3388, 3390], "q = (1/2, 1/2, 0)": [53, 53, 67, 67, 72, 72, 79, 79, 87, 87, 94, 94, 94, 94, 103, 103, 113, 113, 120, 120, 124, 124, 129, 129, 132, 132, 138, 138, 147, 147, 155, 155, 169, 169, 175, 175, 196, 196, 201, 201, 244, 244, 259, 259, 267, 267, 276, 276, 278, 278, 281, 281, 294, 294, 308, 308, 338, 338, 346, 346, 376, 376, 379, 379, 442, 442, 449, 449, 488, 488, 493, 493, 539, 539, 544, 544, 549, 549, 553, 553, 737, 737, 739, 739, 804, 804, 808, 808, 1000, 1000, 1008, 1008, 1020, 1020, 1022, 1022, 1044, 1044, 1045, 1045, 1073, 1073, 1077, 1077, 1093, 1093, 1094, 1094, 1148, 1148, 1168, 1168, 1327, 1327, 1332, 1332, 1358, 1358, 1361, 1361, 1433, 1433, 1440, 1440, 1509, 1509, 1521, 1521, 1613, 1613, 1616, 1616, 1658, 1658, 1667, 1667, 3064, 3064, 3064, 3064, 3118, 3118, 3121, 3121, 3132, 3132, 3134, 3134, 3280, 3280, 3283, 3283, 3383, 3383, 3389, 3389], "q = (1/2, 0, 1/2)": [58, 58, 64, 64, 75, 75, 80, 80, 82, 82, 86, 86, 100, 100, 102, 102, 104, 104, 117, 117, 124, 124, 128, 128, 133, 133, 138, 138, 146, 146, 157, 157, 173, 173, 177, 177, 189, 189, 197, 197, 251, 251, 252, 252, 271, 271, 274, 274, 280, 280, 288, 288, 299, 299, 309, 309, 341, 341, 343, 343, 376, 376, 377, 377, 446, 446, 447, 447, 490, 490, 490, 490, 538, 538, 544, 544, 549, 549, 551, 551, 738, 738, 739, 739, 804, 804, 807, 807, 1003, 1003, 1006, 1006, 1020, 1020, 1022, 1022, 1044, 1044, 1046, 1046, 1074, 1074, 1075, 1075, 1094, 1094, 1095, 1095, 1155, 1155, 1159, 1159, 1328, 1328, 1331, 1331, 1357, 1357, 1362, 1362, 1432, 1432, 1441, 1441, 1509, 1509, 1522, 1522, 1613, 1613, 1616, 1616, 1659, 1659, 1667, 1667, 3064, 3064, 3064, 3064, 3119, 3119, 3120, 3120, 3132, 3132, 3134, 3134, 3280, 3280, 3284, 3284, 3383, 3383, 3389, 3389], "q = (1/2, 1/2, 1/2)": [60, 60, 62, 62, 76, 76, 77, 77, 84, 84, 85, 85, 102, 102, 103, 103, 108, 108, 111, 111, 124, 124, 127, 127, 137, 137, 137, 137, 151, 151, 153, 153, 174, 174, 176, 176, 189, 189, 197, 197, 250, 250, 253, 253, 272, 272, 274, 274, 280, 280, 288, 288, 298, 298, 310, 310, 341, 341, 342, 342, 376, 376, 377, 377, 446, 446, 447, 447, 490, 490, 490, 490, 539, 539, 543, 543, 550, 550, 550, 550, 738, 738, 738, 738, 804, 804, 807, 807, 1003, 1003, 1006, 1006, 1020, 1020, 1022, 1022, 1044, 1044, 1046, 1046, 1074, 1074, 1075, 1075, 1094, 1094, 1095, 1095, 1156, 1156, 1158, 1158, 1328, 1328, 1331, 1331, 1357, 1357, 1362, 1362, 1432, 1432, 1441, 1441, 1509, 1509, 1522, 1522, 1613, 1613, 1616, 1616, 1659, 1659, 1667, 1667, 3064, 3064, 3064, 3064, 3120, 3120, 3120, 3120, 3132, 3132, 3134, 3134, 3280, 3280, 3284, 3284, 3383, 3383, 3389, 3389]}, "dispersion_cm-1": {"(ζ, 0, 0)": {"ζ = 0": [0, 0, 0, 31, 39, 42, 54, 62, 65, 66, 69, 83, 88, 88, 94, 100, 107, "…", 3294, 3382, 3383, 3386, 3393], "ζ = 1/4*": [34, 50, 62, 63, 68, 71, 71, 76, 82, 83, 86, 88, 88, 90, 96, "…", 3287, 3383, 3383, 3388, 3391], "ζ = 1/2": [53, 57, 62, 70, 70, 74, 75, 81, 84, 91, 92, 92, 94, 94, 101, "…", 3283, 3383, 3384, 3388, 3390]}, "(0, ζ, 0)": {"ζ = 0": [0, 0, 0, 31, 39, 42, 54, 62, 65, 66, 69, 83, 88, 88, 93, 100, 107, "…", 3294, 3382, 3383, 3387, 3388], "ζ = 1/4*": [11, 11, 22, 29, 33, 47, 53, 62, 63, 67, 68, 81, 86, 89, 91, "…", 3294, 3382, 3382, 3387, 3388], "ζ = 1/2": [20, 20, 22, 22, 46, 46, 51, 51, 66, 66, 74, 74, 86, 86, 95, 95, 108, 108, 111, 111, 115, 115, 129, 129, 131, 131, 143, 143, 161, 161, "…", 3134, 3134, 3282, 3282, 3294, 3294, 3382, 3382, 3387, 3387]}, "(0, 0, ζ)": {"ζ = 0": [0, 0, 0, 31, 39, 42, 54, 62, 65, 66, 69, 83, 88, 88, 94, 100, 107, "…", 3296, 3382, 3383, 3386, 3390], "ζ = 1/4*": [23, 34, 43, 46, 46, 50, 55, 58, 58, 69, 78, 78, 86, 89, 89, "…", 3292, 3382, 3382, 3387, 3390], "ζ = 1/2": [39, 39, 51, 51, 56, 56, 63, 63, 68, 68, 80, 80, 85, 85, 92, 92, 102, 102, 114, 114, 117, 117, 121, 121, 134, 134, 138, 138, 163, 163, "…", 3135, 3135, 3282, 3282, 3286, 3286, 3382, 3382, 3389, 3389]}}, "density_of_states": {"bin_width_cm-1": 200, "percent_of_modes": [24, 17, 10, 3, 2, 15, 5, 5, 5, 0, 0, 0, 0, 0, 0, 8, 5]}, "mean_frequency_cm-1": 972, "mean_frequency_by_element_cm-1": {"N": 710, "H": 1738, "Zn": 178, "C": 801, "P": 620, "O": 494, "Cl": 154}, "debye_temperature_of_the_mean_frequency_K": 1864, "widest_gap_cm-1": 1392, "branch_groups": [{"branches": 40, "range_cm-1": [0, 212], "kinetic_energy_percent": {"O": 25, "Cl": 22, "Zn": 20, "N": 13}}, {"branches": 16, "range_cm-1": [236, 317], "kinetic_energy_percent": {"O": 21, "Zn": 18, "Cl": 18, "H": 13, "N": 11, "C": 10}}, {"branches": 4, "range_cm-1": [330, 351], "kinetic_energy_percent": {"O": 59, "H": 20, "Zn": 13}}, {"branches": 4, "range_cm-1": [375, 394], "kinetic_energy_percent": {"H": 68, "O": 23}}, {"branches": 4, "range_cm-1": [442, 460], "kinetic_energy_percent": {"O": 84}}, {"branches": 4, "range_cm-1": [486, 501], "kinetic_energy_percent": {"O": 60, "P": 20, "H": 11}}, {"branches": 8, "range_cm-1": [530, 561], "kinetic_energy_percent": {"O": 56, "P": 21, "C": 11}}, {"branches": 4, "range_cm-1": [734, 746], "kinetic_energy_percent": {"P": 33, "C": 33, "H": 17, "O": 15}}, {"branches": 4, "range_cm-1": [798, 809], "kinetic_energy_percent": {"H": 68, "C": 23}}, {"branches": 8, "range_cm-1": [1000, 1028], "kinetic_energy_percent": {"O": 40, "C": 22, "N": 17, "H": 14}}, {"branches": 4, "range_cm-1": [1044, 1055], "kinetic_energy_percent": {"H": 73, "O": 10}}, {"branches": 12, "range_cm-1": [1069, 1170], "kinetic_energy_percent": {"O": 37, "H": 28, "P": 27}}, {"branches": 4, "range_cm-1": [1326, 1336], "kinetic_energy_percent": {"H": 82, "N": 11}}, {"branches": 4, "range_cm-1": [1356, 1362], "kinetic_energy_percent": {"H": 68, "C": 26}}, {"branches": 2, "range_cm-1": [1432, 1434], "kinetic_energy_percent": {"H": 93}}, {"branches": 2, "range_cm-1": [1440, 1442], "kinetic_energy_percent": {"H": 93}}, {"branches": 4, "range_cm-1": [1504, 1522], "kinetic_energy_percent": {"H": 86, "N": 13}}, {"branches": 4, "range_cm-1": [1613, 1625], "kinetic_energy_percent": {"H": 97}}, {"branches": 4, "range_cm-1": [1657, 1670], "kinetic_energy_percent": {"H": 97}}, {"branches": 4, "range_cm-1": [3062, 3064], "kinetic_energy_percent": {"H": 94}}, {"branches": 8, "range_cm-1": [3109, 3135], "kinetic_energy_percent": {"H": 92}}, {"branches": 4, "range_cm-1": [3279, 3297], "kinetic_energy_percent": {"H": 94}}, {"branches": 4, "range_cm-1": [3382, 3395], "kinetic_energy_percent": {"H": 93}}], "zero_point_energy_meV_per_atom": 180.7, "vibrational_free_energy_meV_per_atom": {"50 K": 180, "100 K": 179, "200 K": 171, "298 K": 159, "600 K": 96, "1000 K": -27}, "vibrational_entropy_J_per_K_mol_atoms": {"50 K": 1.6, "100 K": 4.6, "200 K": 10.1, "298 K": 14.5, "600 K": 24.7, "1000 K": 34.3}, "isochoric_heat_capacity_J_per_K_mol_atoms": {"50 K": 2.9, "100 K": 6.0, "200 K": 9.8, "298 K": 12.2, "600 K": 17.1, "1000 K": 20.3}, "isochoric_specific_heat_at_298_K_J_per_g_K": 0.753, "mean_on_site_force_constant_N_per_m": {"N": 975, "H": 247, "Zn": 180, "C": 774, "P": 992, "O": 350, "Cl": 67}, "rms_displacement_along_one_axis_at_298_K_Å": {"N": 0.14, "H": 0.206, "Zn": 0.122, "C": 0.127, "P": 0.108, "O": 0.14, "Cl": 0.152}, "rms_displacement_along_one_axis_at_0_K_Å": {"N": 0.07, "H": 0.142, "Zn": 0.049, "C": 0.065, "P": 0.047, "O": 0.067, "Cl": 0.066}, "rms_displacement_by_axis_at_298_K_Å": {"N": {"a": 0.125, "b": 0.149, "c": 0.134}, "H": {"a": 0.196, "b": 0.211, "c": 0.199}, "Zn": {"a": 0.126, "b": 0.12, "c": 0.121}, "C": {"a": 0.125, "b": 0.11, "c": 0.137}, "P": {"a": 0.104, "b": 0.105, "c": 0.116}, "O": {"a": 0.141, "b": 0.129, "c": 0.152}, "Cl": {"a": 0.167, "b": 0.142, "c": 0.131}}}, "structure": {"cell": {"a": 4.686, "b": 15.547, "c": 8.074, "beta": 107.23}, "sites": [["N", "4e", 0.2089, 0.1039, 0.1727], ["H", "4e", 0.0816, 0.527, 0.2366], ["H", "4e", 0.0421, 0.1326, 0.0767], ["H", "4e", 0.2762, 0.0408, 0.4115], ["H", "4e", 0.2856, 0.0518, 0.1195], ["H", "4e", 0.3854, 0.1471, 0.2116], ["Zn", "4e", 0.4166, 0.6807, 0.8296], ["C", "4e", 0.0955, 0.0738, 0.3163], ["P", "4e", 0.0487, 0.6629, 0.0864], ["O", "4e", 0.2078, 0.6202, 0.9689], ["O", "4e", 0.2097, 0.2212, 0.5068], ["O", "4e", 0.2688, 0.7077, 0.241], ["Cl", "4e", 0.4469, 0.5869, 0.625]], "relaxed_in": "r²SCAN+rVV10", "starting_structure": "a measured one from the Crystallography Open Database"}, "ground_state": {"method": "r²SCAN+rVV10", "program": "dft", "energy_above_hull_meV_per_atom": 61, "magnetic_order": "none"}, "notes_on_the_results": {"notes": ["The zone's boundary is listed only where a wave doubles the cell. The softest mode there has 33% of its kinetic energy on Zn, 24% on O, 15% on P and 15% on Cl.", "The displacements are rough, since they rest on long waves that slide layers, chains or molecules past one another."]}, "run_times": {"this_property": ["r²SCAN+rVV10 single point, 352 runs: from 22 s (52 atoms, 48 k-points) to 2.0 min (104 atoms, 24 k-points) on 16 vCPUs (Intel Xeon), summing to 5.1 h.", "r²SCAN DFPT permittivity and Born charges with their ground state (52 atoms, 20 k-points, further k-points of its own for the field's response): 40 s on 16 vCPUs (Intel Xeon).", "phonopy, phonon spectrum and thermal properties from given force constants (52 atoms): 43 s on 4 vCPUs (Intel Xeon).", "phonopy, phonon density of states from given force constants (52 atoms): 7 s on 4 vCPUs (Intel Xeon).", "phonopy, phonon dispersion from given force constants (52 atoms): 5 s on 4 vCPUs (Intel Xeon).", "Together these used 82 vCPU-hours."]}}